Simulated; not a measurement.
{"formula": "SrMgPt2Zn", "space_group": "I-4m2", "property": "optical response and colour of a metal", "method": {"name": "r²SCAN", "program": "dft", "known_error": "In our tests on 21 metals, its reflectance near 633 nm missed the measured one by 4 percentage points in the median, but by 19 to 28 in copper, TiN and AuAl₂, and in an earlier test by 38 in VN."}, "notes": ["The spectrum is that of independent particles, without local fields or spin–orbit coupling. The free electrons' damping isn't calculated, but taken as 0.1 eV. The transitions between bands are smeared by 0.1 eV, and their lifetimes, which would smooth peaks and dips, are left out.", "A reflectance is a flat surface's at normal incidence, and the colour is that of its mirror reflection in daylight. They and ε are means over polarisations. The film is free-standing and has that mean ε, and the sunlight is AM1.5G. The sphere is far smaller than the wavelength, and a value for a range is a mean over photon energy. The dip is the lowest clear local minimum from 390 to 750 nm, and its place is only rough.", "The lowest plasmon is taken as the first energy at which ε₁ rises through zero with an ε₂ under 2, or under 5 if that zero is sharp. The strongest peak of energy loss can lie far higher."], "structure": {"cell": {"a": 4.199, "c": 11.616}, "sites": [["Sr", "2a", 0, 0, 0], ["Mg", "2c", 0, 0.5, 0.25], ["Pt", "4e", 0, 0, 0.3858], ["Zn", "2d", 0, 0.5, 0.75]], "relaxed_in": "r²SCAN", "starting_structure": "a calculated one from the Alexandria database"}, "values": {"unscreened_plasma_energy_of_free_electrons_eV": 4.86, "least_unscreened_plasma_energy_over_polarisations_eV": 4.4, "polarisation_of_plasmon_and_onset": "along c", "lowest_plasmon_eV": 6.69, "interband_onset_eV": null, "reflectance_percent": {"450 nm": 52, "550 nm": 53, "633 nm": 48, "650 nm": 47}, "permittivity_at_633_nm": {"ε1": 5.0, "ε2": 15}, "dip_in_reflectance": {"wavelength_nm": 670, "reflectance_percent": 46}, "interband_ε2": {"0.5 eV": 65, "0.75 eV": 34, "1 eV": 23, "1.25 eV": 15, "1.5 eV": 10, "2 eV": 17, "3 eV": 11, "5 eV": 4.0}, "colour_CIELAB": {"L*": 78, "a*": -2, "b*": 1, "C*": 3}, "sunlight_absorbed_by_an_opaque_piece_percent": 42, "daylight_through_a_10_nm_film_percent": 27, "width_of_hyperbolic_range_eV": 0.0, "absorption_of_a_small_sphere_in_water_um2_per_um3": {"400 to 700 nm": 18, "700 to 1350 nm": 7.9}, "mean_interband_ε2_from_800_to_2500_nm": 26}, "ground_state": {"method": "r²SCAN", "program": "dft", "energy_above_hull_meV_per_atom": 21, "magnetic_order": "none"}, "notes_on_the_results": {"notes": ["The free electrons' plasma energy is 4.86 eV (4.4 across c and 5.7 along c). The plasmon is given for light polarised along c, where the crystal conducts best. With the transitions between bands, the lowest plasmon lies at 6.69 eV, where that polarisation's ε₁ rises through zero and ε₂, with the free electrons' part, is 1.5. By axis, the lowest plasmons are: 7.23 eV (a zero at 1.43 eV is too damped) across c and 6.69 eV along c.", "Up to 8 eV, the mean ε₂ of the transitions between bands has local peaks of 64 at 0.5 eV and 18 at 2.1 eV. For light polarised along c, the ε₂ of the transitions between bands is already over 1 at 0.3 eV, the lowest energy that is looked at, so no onset is given. A clear window, in which it stays under 1 just above the plasmon, is looked for only where the plasmon lies under 5 eV.", "At 633 nm, by axis, ε is 9.7 + 16i across c and −4.2 + 13i along c. Depending on the polarisation, it reflects 45% across c and 54% along c, a contrast of 10 points by the unrounded values.", "The absorption of a small sphere of it in water has no strong, clear peak between 0.5 and 5 eV, but rises to 137 μm² per μm³ by 5 eV. The sphere's plasmon needs ε₁ near −3.5 and a small ε₂.", "From 1.43 eV to 2.63 eV, ε₁ is negative for one polarisation and positive for another, and that is the widest of several such stretches. But to count as hyperbolic it has to be larger in size than ε₂ in both, and no such range is 0.05 eV wide. Within that stretch it comes nearest at 1.82 eV, where ε is 8.0 + 12i across c and −7.1 + 10i along c."]}, "run_times": {"this_property": ["r²SCAN single point with independent-particle optics (5 atoms, 576 k-points, 80 bands, k·p interpolation between the k-points): 26 s on 4 vCPUs (AMD EPYC)."]}}